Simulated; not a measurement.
{"formula": "Ca4Y3ScTe8", "space_group": "R-3m", "property": "magnetic moments under pressure", "method": {"name": "r²SCAN+rVV10, from cells of slightly less and more volume with the shape and atoms relaxed, at 0 K", "program": "dft", "known_error": "In our tests of r²SCAN on three strongly magnetic metals, the net moment's fall with pressure was within 12% of the measured one in two of them, but three times too small in YFe₂, and in 29 crystals whose d ln m/d ln V was 1 or more, another meta-GGA found no magnetic order in half, and typically differed by a factor of two in the rest."}, "notes": ["The values leave out spin–orbit coupling."], "caution": "The crystal's structure or ground state is in some doubt; see the notes after the results.", "structure": {"cell": {"a": 8.696, "c": 21.72}, "sites": [["Ca", "3a", 0, 0, 0], ["Ca", "9e", 0.5, 0, 0], ["Y", "9d", 0.5, 0, 0.5], ["Sc", "3b", 0, 0, 0.5], ["Te", "6c", 0, 0, 0.2489], ["Te", "18h", 0.1634, 0.8366, 0.5806]], "relaxed_in": "r²SCAN+rVV10", "starting_structure": "a calculated one from the Alexandria database"}, "values": {"log_moment_slope_with_log_volume": null, "hydrostatic_bulk_modulus_GPa": 53.1}, "ground_state": {"method": "r²SCAN+rVV10", "program": "dft", "energy_above_hull_meV_per_atom": 41, "magnetic_order": "ferromagnetic", "kind_of_order_is_decided_in_this_method": false}, "notes_on_the_results": {"notes": ["With 2% less and more volume (steps of 0.02 in ln V), and the shape and atoms relaxed, in the same magnetic order, the pressure changes by +1.11 and −1.02 GPa, which is a bulk modulus of 53.1 GPa. Each 1% of volume changes a by 0.34% and c by 0.32%.", "The moments are too weak for a slope, at 0.018 μB per atom. From the squeezed cell to the stretched one, the integral of the spin density's size is 0.008, 0.018 and 0.026 μB per atom.", "The remaining notes are on the crystal's structure and ground state.", "The magnetic order is undecided, since the lowest states are too close to rank with confidence. DFT often gives a metal weak moments that the real one lacks, so this one's may not be real."]}, "run_times": {"this_property": ["r²SCAN+rVV10 relaxation in a fixed cell, 6 runs (16 atoms, 6×6×6 k-mesh, spin-polarised): from 21 s (1 step) to 2.1 min (3 steps) on 16 vCPUs, summing to 6.1 min."]}}